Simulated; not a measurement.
{"formula": "Y3Au3Bi4", "space_group": "I-43d", "property": "infrared spectrum", "method": {"name": "r²SCAN+rVV10, from the harmonic vibrations at Γ and the Born charges, with the response to a field in r²SCAN", "program": "dft", "known_error": "In our tests of r²SCAN on 200 measured infrared and Raman lines of 41 crystals, half of the frequencies were within 1.6% and nine in ten within 7%, soft ones worst, but no intensity was compared with a measurement."}, "notes": ["By symmetry, the optical modes are A1 + 4E, seen in Raman spectra alone; 8T2, seen in both Raman and infrared spectra; and 3A2 + 7T1, seen in neither.", "Only a few kinds of bond are examined in naming a mode's motion, so it may also stretch others.", "The lines are at their harmonic, transverse frequencies. Stability away from Γ wasn't calculated. Intensities are areas, averaged over directions and for a mole of the formula as it's written. A relative one has the largest as 100, and is null where symmetry forbids the line. Only the main shares of the kinetic energy are given.", "The values leave out spin–orbit coupling.", "The remaining notes are on the crystal's structure and ground state.", "Without spin–orbit coupling, the gap in r²SCAN+rVV10 of a compound of Pb, Bi or Po can be far wider than the real one, as it is in PbTe and Bi₂Te₃.", "With spin–orbit coupling a gap in r²SCAN+rVV10 is usually too narrow, so it needn't be nearer the real one than the gap without."], "caution": "The crystal's structure or ground state is in some doubt; see the notes after the results.", "values": {"infrared_active_lines": 8, "strongest_line_cm-1": 125, "its_intensity_km_per_mol": 1286, "total_intensity_km_per_mol": 1511, "highest_polar_longitudinal_frequency_cm-1": 151, "lines": [{"frequency_cm-1": 44, "symmetry": "T1", "relative_intensity": null, "raman_active": false, "kinetic_energy": "Au 59%, Bi 31%"}, {"frequency_cm-1": 45, "symmetry": "T2", "relative_intensity": 0, "raman_active": true, "kinetic_energy": "Au 53%, Bi 39%"}, {"frequency_cm-1": 49, "symmetry": "T2", "relative_intensity": 4, "raman_active": true, "kinetic_energy": "Au 57%, Bi 36%"}, {"frequency_cm-1": 53, "symmetry": "A2", "relative_intensity": null, "raman_active": false, "kinetic_energy": "Bi 65%, Y 18%, Au 16%"}, {"frequency_cm-1": 56, "symmetry": "T1", "relative_intensity": null, "raman_active": false, "kinetic_energy": "Au 63%, Bi 36%"}, {"frequency_cm-1": 62, "symmetry": "E", "relative_intensity": null, "raman_active": true, "kinetic_energy": "Bi 56%, Au 44%"}, {"frequency_cm-1": 72, "symmetry": "A1", "relative_intensity": null, "raman_active": true, "kinetic_energy": "Bi 100%"}, {"frequency_cm-1": 78, "symmetry": "T1", "relative_intensity": null, "raman_active": false, "kinetic_energy": "Bi 75%"}, {"frequency_cm-1": 91, "symmetry": "E", "relative_intensity": null, "raman_active": true, "kinetic_energy": "Y 64%, Bi 36%"}, {"frequency_cm-1": 93, "symmetry": "T2", "relative_intensity": 0, "raman_active": true, "kinetic_energy": "Bi 57%, Au 31%", "motion": "stretches Au–Bi"}, {"frequency_cm-1": 100, "symmetry": "T1", "relative_intensity": null, "raman_active": false, "kinetic_energy": "Bi 64%, Y 23%", "motion": "stretches Au–Bi"}, {"frequency_cm-1": 108, "symmetry": "T2", "relative_intensity": 4, "raman_active": true, "kinetic_energy": "Y 72%, Bi 23%"}, {"frequency_cm-1": 112, "symmetry": "T2", "relative_intensity": 5, "raman_active": true, "kinetic_energy": "Bi 43%, Au 29%, Y 27%", "motion": "stretches Au–Bi"}, {"frequency_cm-1": 116, "symmetry": "T1", "relative_intensity": null, "raman_active": false, "kinetic_energy": "Bi 42%, Au 31%, Y 27%", "motion": "stretches Au–Bi"}, {"frequency_cm-1": 121, "symmetry": "A2", "relative_intensity": null, "raman_active": false, "kinetic_energy": "Y 51%, Bi 33%, Au 16%"}, {"frequency_cm-1": 121, "symmetry": "E", "relative_intensity": null, "raman_active": true, "kinetic_energy": "Bi 65%, Y 35%"}, {"frequency_cm-1": 125, "symmetry": "T2", "relative_intensity": 100, "raman_active": true, "kinetic_energy": "Y 77%"}, {"frequency_cm-1": 130, "symmetry": "T1", "relative_intensity": null, "raman_active": false, "kinetic_energy": "Y 50%, Bi 27%, Au 23%"}, {"frequency_cm-1": 132, "symmetry": "T2", "relative_intensity": 3, "raman_active": true, "kinetic_energy": "Y 61%, Au 25%"}, {"frequency_cm-1": 132, "symmetry": "A2", "relative_intensity": null, "raman_active": false, "kinetic_energy": "Au 68%, Y 31%", "motion": "stretches Au–Bi"}, {"frequency_cm-1": 135, "symmetry": "T1", "relative_intensity": null, "raman_active": false, "kinetic_energy": "Y 75%, Bi 24%"}, {"frequency_cm-1": 150, "symmetry": "T2", "relative_intensity": 1, "raman_active": true, "kinetic_energy": "Au 51%, Bi 30%, Y 20%", "motion": "stretches Au–Bi"}, {"frequency_cm-1": 152, "symmetry": "E", "relative_intensity": null, "raman_active": true, "kinetic_energy": "Au 55%, Bi 44%", "motion": "stretches Au–Bi"}]}, "structure": {"cell": {"a": 10.061}, "sites": [["Y", "12a", 0.375, 0, 0.25], ["Au", "12b", 0.875, 0, 0.25], ["Bi", "16c", 0.0904, 0.0904, 0.0904]], "relaxed_in": "r²SCAN+rVV10", "starting_structure": "a calculated one from the Alexandria database"}, "ground_state": {"method": "r²SCAN+rVV10", "program": "dft", "energy_above_hull_meV_per_atom": 0, "magnetic_order": "none"}, "notes_on_the_results": {"notes": ["The Born charges, as means over directions and each element's atoms, are 3.37 for Y, −0.71 for Au and −1.99 for Bi. A line's dipole needn't follow from the mean Born charges, since their principal values run from 2.60 to 4.90 for Y and from −2.81 to −1.58 for Bi. A flat surface's strongest phonon polariton, at which the permittivity is −1, lies at 137 cm⁻¹.", "The remaining notes are on the crystal's structure and ground state.", "The ground state's band edges weren't searched for again with spin–orbit coupling, so its gap with that may be too wide."]}, "run_times": {"this_property": ["r²SCAN+rVV10 finite-difference Γ-point phonons with their ground state (20 atoms, 5×5×5 k-mesh): 8.7 min on 16 vCPUs (Intel Xeon).", "r²SCAN DFPT permittivity and Born charges with their ground state (20 atoms, 5×5×5 k-mesh, further k-points of its own for the field's response): 95 s on 16 vCPUs (AMD EPYC).", "Together these used 2.7 vCPU-hours."]}}